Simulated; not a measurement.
{"formula": "CuInS2", "space_group": "Pnma", "property": "band gap under pressure", "method": {"name": "r²SCAN, from cells of slightly less and more volume with the shape and atoms relaxed, at 0 K", "program": "dft", "known_error": "In our tests of r²SCAN on nine mostly stiff crystals without moments, the gap's dE/d ln V was on average 1.0 eV from the measured one and its dE/dP 7 meV per GPa, though a soft crystal's error per GPa can be many times that."}, "notes": ["The remaining notes are on the crystal's structure and ground state.", "r²SCAN puts Cu's and Ag's filled d levels too high, so such a compound's gap is typically 0.6 to 1.1 eV too narrow, and can close."], "values": {"gap_slope_with_pressure_meV_per_GPa": 65.5, "gap_slope_with_log_volume_eV": -5.04, "least_direct_gap_slope_with_log_volume_eV": -5.04, "hydrostatic_bulk_modulus_GPa": 76.9}, "measured": ["Measured on CuInS2 (I-42d): bulk modulus 75 GPa.", "Measured on CuInS2 (chalcopyrite, I-42d): bulk modulus 71.1 GPa."], "structure": {"cell": {"a": 12.884, "b": 3.835, "c": 6.325}, "sites": [["Cu", "4c", 0.0583, 0.25, 0.0708], ["In", "4c", 0.3599, 0.25, 0.0218], ["S", "4c", 0.0353, 0.25, 0.7269], ["S", "4c", 0.2008, 0.25, 0.2727]], "relaxed_in": "r²SCAN", "starting_structure": "a calculated one from the Open Quantum Materials Database"}, "ground_state": {"method": "r²SCAN", "program": "dft", "energy_above_hull_meV_per_atom": 66, "band_gap_eV": 0.69, "magnetic_order": "none"}, "notes_on_the_results": {"notes": ["With 2% less and more volume (steps of 0.02 in ln V), and the shape and atoms relaxed, the pressure changes by +1.62 and −1.46 GPa, which is a bulk modulus of 76.9 GPa. Each 1% of volume changes a by 0.40%, b by 0.35% and c by 0.25%.", "The r²SCAN gap changes by +100 meV when squeezed and by −101 meV when stretched, so dE/d ln V is −5.04 eV and dE/dP is 65.5 meV per GPa.", "The gap stays direct, so the least direct gap has nearly the same slope.", "The remaining notes are on the crystal's structure and ground state.", "The crystal lies 66 meV per atom above another structure of this formula, a measured one (COD 9009929) in space group I-42d."]}, "run_times": {"this_property": ["r²SCAN relaxation in a fixed cell, 6 runs (16 atoms, 112 k-points): from 9 s to 32 s (both of those: 5 steps) on 16 vCPUs, summing to 1.9 min.", "r²SCAN single point with band energies, 3 runs (16 atoms, bands at 22 k-points): from 27 s (80 k-points) to 27 s (72 k-points) on 4 vCPUs (Intel Xeon), summing to 81 s.", "Together these used 36 vCPU-minutes."]}}